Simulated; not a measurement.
{"material": "amorphous Si₅₅P₂₃Al₂₂ oxide", "nominal_atomic_percent": {"Al": 7.32, "O": 66.72, "P": 7.65, "Si": 18.3}, "how_its_cells_were_made": "The learned potential PET-MAD-S 1.6 cooled 6 melts of about 98 atoms (starting temperature 4100 to 4300 K) at 90 to 95 K/ps, with its pressure corrected to DFT's, to 45% of their starting temperature, and then to 300 K in a few ps. VASP, in r²SCAN+rVV10 without spin, then relaxed each glass's atoms and volume at 0 K. Springs kept the hot anions from pairing. So fast a quench leaves more disorder than a real glass has, and the composition may really crystallise or unmix.", "cell": "Number 3 of 6. One cell's values scatter about the glass's.", "atoms_in_the_cell": {"Al": 7, "O": 64, "P": 7, "Si": 18}, "structure": {"method": "A learned potential's quench, last relaxed in r²SCAN+rVV10 by our DFT code.", "cubic_cell_side_angstrom": 11.365, "positions_angstrom": {"Al": [[2.77, 7.31, 9.25], [7.46, 8.37, 1.66], [10.81, 4.08, 1.63], [1.32, 9.9, 5.36], [7.78, 0.59, 5.51], [7.72, 4.22, 9.09], [8.36, 1.95, 2.86]], "O": [[11.2, 3.7, 7.35], [9.32, 4.62, 0.98], [11.03, 6.39, 7.33], [5.28, 2.49, 6.47], [1.84, 10.41, 6.94], [9.6, 3.84, 4.96], [6.06, 0.15, 6.11], [6.05, 7.45, 4.71], [6.48, 0.57, 10.7], [3.44, 7.13, 5.84], [0.59, 4.25, 0.28], [5.94, 1.18, 8.47], [10.66, 7.51, 3.56], [6.8, 1.22, 3.84], [8.35, 8.62, 3.11], [9.16, 8.11, 5.57], [7.17, 9.94, 0.96], [8.2, 7.08, 0.8], [3.6, 1.77, 0.28], [0.1, 2.05, 5.39], [4.07, 1.22, 3.94], [2.38, 11.16, 9.39], [8.01, 1.86, 6.72], [3.82, 10.55, 0.12], [8.72, 2.87, 9.05], [3.59, 8.75, 9.65], [1.22, 7.52, 1.86], [6.36, 4.29, 8.1], [1.71, 6.53, 4.17], [8.59, 10.59, 6.2], [0.12, 5.13, 2.8], [1.95, 5.11, 6.71], [10.38, 1.25, 7.75], [5.65, 5.44, 3.22], [7.06, 4.36, 5.57], [9.12, 1.31, 4.35], [5.89, 7.7, 2.13], [1.19, 7.86, 8.59], [11.24, 6.84, 11.08], [6.76, 4.79, 0.89], [0.95, 8.13, 6.1], [10.23, 2.66, 2.72], [3.9, 7.13, 3.36], [0.97, 5.09, 9.18], [4.56, 4.85, 6.2], [7.89, 1.19, 1.41], [2.19, 6.59, 10.87], [1.91, 0.05, 4.44], [1.58, 1.64, 7.6], [2.53, 8.96, 4.34], [5.39, 2.97, 2.41], [1.52, 9.22, 11.17], [10.46, 8.91, 7.55], [6.25, 10.02, 9.0], [3.68, 6.23, 8.3], [2.85, 0.1, 2.13], [8.49, 6.07, 4.04], [8.11, 5.46, 10.12], [10.96, 10.14, 5.19], [3.89, 0.6, 7.28], [7.7, 3.72, 3.16], [8.22, 0.31, 8.93], [5.32, 0.46, 1.71], [1.87, 2.26, 3.12]], "P": [[0.24, 7.88, 7.39], [6.74, 11.36, 9.26], [2.52, 1.01, 3.48], [5.5, 7.02, 3.43], [5.31, 1.05, 7.03], [2.86, 7.5, 4.47], [3.76, 0.49, 0.93]], "Si": [[2.36, 0.23, 7.81], [5.41, 1.52, 3.11], [8.18, 5.55, 0.36], [0.16, 2.14, 7.02], [9.77, 9.54, 6.07], [1.15, 7.72, 0.28], [6.88, 0.1, 0.83], [5.87, 4.03, 6.62], [8.83, 1.6, 8.07], [3.42, 5.79, 6.81], [6.33, 4.29, 2.32], [10.3, 2.47, 4.39], [0.8, 5.5, 10.71], [9.11, 7.61, 4.05], [2.79, 9.91, 10.33], [0.61, 5.07, 7.61], [8.25, 4.59, 4.53], [0.51, 6.63, 3.04]]}}, "density": {"method": "The volume that VASP's r²SCAN+rVV10 gave after the learned potential's quench.", "known_error": "It was 4% from the measured density (root mean square) in 45 oxide glasses and dense films.", "g_per_cm3": 2.19}, "thermal_conductivity": {"method": "Calculated by the harmonic theory of Allen and Feldman, in r²SCAN+rVV10 without spin, by our plane-wave PAW DFT code. That relaxed the cell's atoms again at its volume, to 0.003 eV/Å, and found its force constants by perturbation theory, at 500 eV and Γ. They were interpolated to 4×4×4 wavevectors, with the long-ranged forces of the Born charges. A mode's diffusivity sums its couplings to the others by the heat flux, and we gave that sum's delta function a Gaussian's standard deviation of 1.6 meV, which is four spacings of the lower half of the modes. The modes have Bose–Einstein statistics, and the structure is frozen at every temperature. Anharmonicity, the long free paths of sound waves, any electrons' heat and a film's interfaces are left out.", "known_error": "It usually reads low, and it failed its check on films. For about 55 bulk oxide glasses at room temperature, it gave a median 0.8 of the measured value, and 0.65 to 1.1 for eight in ten. About a quarter of those were measured as diffusivities, which we multiplied by our own heat capacities. For 19 oxide and nitride films the median was 0.8 too, but that range was 0.5 to 1.6, and it predicted the changes between one laboratory's films no better than assuming none. In–Zn and In–Ga–Zn oxides read 0.45 to 0.75, and no oxide of Hf or Zr could be checked. Other temperatures are nearly unchecked, and the cold values can be much lower still, as Si₃N₄'s was at 100 K.", "at_300_k_w_per_m_k": 0.741, "along_x_y_and_z_at_300_k_w_per_m_k": [0.752, 0.707, 0.765], "by_temperature_w_per_m_k": {"100 K": 0.361, "150 K": 0.505, "200 K": 0.609, "250 K": 0.684, "300 K": 0.741, "400 K": 0.82, "500 K": 0.869, "600 K": 0.901}}, "dielectric_response": {"method": "Perturbation theory in r²SCAN+rVV10 by our DFT code, on a shifted 2×2×2 mesh, with the ions' part from the harmonic modes at Γ. One soft mode can dominate that part in a cell.", "known_error": "These weren't themselves checked against measurements. In 356 oxide cells both constants were a median 2% above those of a method in VASP, whose static constant erred by about 25% against measured oxides. That one was 1.6 to 1.8 times too high for five of nine films with much La or Zr, and only 0.4 to 0.6 of the four highest measured constants, those of Nb₂O₅, SrTa₂O₆, LaLuO₃ and a bismuth borate.", "electronic_dielectric_constant": 2.14, "static_dielectric_constant": 4.05, "mean_born_charges_e": {"Al": 2.69, "O": -1.55, "P": 3.37, "Si": 3.15}}, "run_times": ["r²SCAN+rVV10 relaxation, perturbation theory with a field and Allen–Feldman sums in our DFT code (96 atoms): 391 s on 16 vCPUs (AMD EPYC)."]}